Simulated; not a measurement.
{"formula": "MgSiO3", "space_group": "R-3", "property": "relaxed structure and ground state", "method": {"name": "AM05", "program": "VASP 6.6.1", "in_general": "The crystal is relaxed with density functional theory in VASP, a plane-wave PAW code, using AM05, a GGA functional, with spin. DFT starts from a learned potential's guess (PET-MAD or PET-OMat) where that lies near the starting structure, and from the starting structure too where the guess goes far. A few collinear magnetic orders are tried wherever a moment survives, and the relaxation keeps the starting symmetry unless such an order lowers it. All this is at 0 K, for perfectly ordered crystals, without zero-point energy, spin–orbit coupling, a Hubbard U or long-range dispersion forces. VASP gives the energies, forces and stresses, and our own optimiser moves the atoms and the cell, with the stress corrected for the finite cutoff."}, "values": {"volume_Å3_per_atom": 8.88, "density_g_per_cm3": 3.76, "band_gap_eV": 6.08, "least_direct_gap_eV": 6.21, "magnetic_order": "none"}, "structure": {"cell": {"a": 4.751, "c": 13.623}, "sites": [["Mg", "6c", 0, 0, 0.1396], ["Si", "6c", 0, 0, 0.3418], ["O", "18f", 0.0115, 0.3816, 0.9264]], "relaxed_in": "AM05", "starting_structure": "a calculated one from the Materials Project", "before_relaxation": {"space_group": "R-3", "cell": {"a": 4.787, "c": 13.729}, "sites": [["Mg", "6c", 0, 0, 0.1396], ["Si", "6c", 0, 0, 0.3421], ["O", "18f", 0.0114, 0.3815, 0.9265]]}}, "notes_on_the_results": {"notes": ["Relaxed MgSiO₃: space group R-3, 10 atoms in the primitive cell, 8.88 Å³ per atom, 3.76 g/cm³", "Neighbours: Mg has 6 O (3 at 2.00 and 3 at 2.19 Å) [MgO₆ octahedron, angles 70 to 101°]. Si has 6 O (3 at 1.77 and 3 at 1.83 Å) [SiO₆ octahedron, angles 80 to 97°]. O has 2 Si at 1.77 and 1.83 Å and 2 Mg at 2.00 and 2.19 Å. The shortest Si–Si distance is 2.75 Å, Mg–Si 2.75 Å and Mg–Mg 2.84 Å.", "Elemental O couldn't be calculated in AM05, so there is no formation energy.", "Magnetism: no moments survive from a start with parallel spins.", "Band gap (AM05): 6.08 eV, indirect, from a point near k = (0.12, 0.16, 0.06) to Γ. The least direct gap is 6.21 eV, at Γ. Here k is in the reciprocal axes of the conventional cell."]}, "run_times": {"this_calculation": ["VASP, AM05 single point, 2 runs (10 atoms): 17 s (4×4×4 k-mesh, spin-polarised, light settings) and 26 s (245 k-points) on 16 vCPUs (AMD EPYC).", "The learned potential PET-OMat, finite-difference Hessian to precondition DFT's relaxation (10 atoms): 9 s on 4 vCPUs (Intel Xeon).", "VASP, AM05 relaxation (10 atoms, 4×4×4 k-mesh, 3 steps): 46 s on 16 vCPUs (AMD EPYC).", "VASP, AM05 single point with band energies (10 atoms, 100 k-points, bands at 200 k-points): 39 s on 16 vCPUs (AMD EPYC).", "Together these used 35 vCPU-minutes."]}}